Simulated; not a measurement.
{"formula": "Na(NO3)2(O2)", "space_group": "P-1", "property": "refractive index and optical absorption", "method": {"name": "r²SCAN+rVV10 by independent particles, moved to HSE06's gap, without excitons, local fields, phonons or spin–orbit coupling", "program": "dft", "known_error": "We have no test on magnets, and in our tests on 54 other crystals with direct gaps over 1.2 eV, it missed the refractive index measured below the gap by 3% on average."}, "notes": ["In a magnet one shift for all transitions is crude, and those within an ion's own shell, which colour many such crystals, are missing. Local fields would lower the index and the absorption most for light polarised perpendicular to its layers. In our tests on four layered semiconductors, that index less the one within the layers was 0.2 to 0.6 too high, so a large birefringence may be half the real one, and a small one many times too small or of the wrong sign.", "Local fields, which are strong in an O–O pair, would lower the index most along its bond, and can halve the birefringence.", "The onsets share the error of HSE06's gap. We have no test on such magnets, and in our tests on 44 magnetic insulators of 3d metals HSE06 missed the measured gap by 0.7 eV on average.", "The remaining notes are on the crystal's structure and ground state.", "Where the moments lie on non-metals, the gap in r²SCAN+rVV10 can be far narrower than a hybrid functional's.", "r²SCAN+rVV10 can choose the wrong magnetic order, or give one to a crystal that really has none."], "caution": "Some of these results are doubtful; see the notes after them.", "structure": {"cell": {"a": 3.632, "b": 4.811, "c": 8.305, "alpha": 101.13, "beta": 85.56, "gamma": 107.42}, "sites": [["Na", "1a", 0, 0, 0], ["N", "2i", 0.4209, 0.4929, 0.7809], ["O", "2i", 0.1903, 0.2397, 0.7716], ["O", "2i", 0.36, 0.9183, 0.5225], ["O", "2i", 0.3955, 0.6913, 0.8999], ["O", "2i", 0.3236, 0.4506, 0.3257]], "relaxed_in": "r²SCAN+rVV10", "starting_structure": "a calculated one from the Alexandria database"}, "values": {"refractive_index_at_long_wavelengths": 2.58, "electronic_permittivity": 8.44, "refractive_index_at_589_nm": 1.6, "refractive_index_at_589_nm_by_polarisation": {"at 42° from b": 1.21, "at 43° from a": 1.39, "at 52° from a": 2.21}, "birefringence_at_long_wavelengths": 3.065, "birefringence_at_589_nm": 1.007, "abbe_number": null, "onset_of_direct_absorption_at_1_per_μm_eV": 0.77, "onset_above_band_gap_eV": 0.0, "onset_of_direct_absorption_at_10_per_μm_eV": 0.8, "direct_absorption_at_589_nm_per_μm": 0.071, "efficiency_of_an_ideal_solar_cell_0.5_μm_thick_by_direct_absorption_percent": 14.6}, "ground_state": {"method": "r²SCAN+rVV10", "program": "dft", "energy_above_hull_meV_per_atom": 65, "magnetic_order": "antiferromagnetic"}, "notes_on_the_results": {"notes": ["Every transition is moved up by 0.30 eV, which makes the least direct gap 0.77 eV, as in HSE06. That is also its band gap.", "The transition across r²SCAN+rVV10's least direct gap is weak: its Kane energy 2|p|²/m is 0.20 eV, as a mean over polarisations. No transition at that point up to 3.0 eV higher has a mean Kane energy of 1 eV. But absorption is strong just above that gap, so the transition across the least direct gap doesn't describe the edge.", "Some polarisation reaches 1 per μm at 0.77 eV, and each has done so by 1.34 eV. But they don't all reach it at once until 3.05 eV.", "Up to 8 eV, the mean ε₂, smoothed by 0.1 eV, has peaks of 24 at 0.9 eV, 4.3 at 2.7 eV, 0.75 at 4.3 eV and 4.9 at 6.3 eV.", "Light of 589 nm lies above the direct gap, so the index there is the real part of a complex one, which we haven't tested and which can change fast with the wavelength. The mean index rises by 0.9591 from 656 to 486 nm, for an Abbe number of 0.6, which doesn't count, since the crystal absorbs at or near those wavelengths.", "The mean indices, the absorption, its onsets and the efficiency are from n and k averaged over the three principal polarisations, whose permittivities are the eigenvalues of the complex tensor. The electronic permittivity is the mean of those eigenvalues in the static limit, and so needn't be the mean index squared. At 589 nm the three polarisations have indices of 1.21, 1.39 and 2.21, and coefficients 4πk/λ of 0.09, 0.06 and 0.06 per μm. The onsets that are given for single polarisations are for linear ones, which needn't be these. Where the polarisations differ much, a real film or powder can be far from their mean, depending on its grains' size and orientation.", "Sunlight (AM1.5G) offers 56.1 mA/cm² above the band gap of 0.77 eV, of which a film 500 nm thick on a mirror, with no reflection at its front, absorbs 33.1. With only the radiative loss of a perfect absorber with that gap, a film's efficiency would be 14.6%.", "At photon energies where a polarisation has a negative ε₁ and an ε₂ under 0.05, it reflects light and hardly absorbs it, so its k counts as zero in the absorption, the onsets and the efficiency. That holds for a uniform film, and for these smeared lines, which have no far tails. Lines with tails could absorb much of that light, and so could a film of very fine grains, unless all three ε₁ are negative. Counting that k would raise the efficiency from 14.6 to 22.3%. Part of the solar current comes from photon energies at which a polarisation has a negative ε₁, and a flat face would reflect over 90% of its light. Leaving those k out would lower the efficiency from 14.6 to 9.6%.", "Where absorption is strong near so narrow a direct gap, a small error in that gap changes the index greatly, even at long wavelengths. So the index, the permittivity and any birefringence may be far off.", "The remaining notes are on the crystal's structure and ground state.", "The crystal's relaxation moved far from the starting structure."]}, "run_times": {"this_property": ["HSE06 single point with band energies (22 atoms, 30 k-points, bands at 6 k-points, spin-polarised): 67 s on 16 vCPUs (Intel Xeon).", "r²SCAN+rVV10 single point with independent-particle optics (22 atoms, 160 k-points, 128 bands, k·p interpolation between the k-points, spin-polarised): 96 s on 16 vCPUs (Intel Xeon).", "r²SCAN+rVV10 single point with independent-particle optics (22 atoms, 160 k-points, 1 k-point for the optics, 26 empty bands, spin-polarised): 62 s on 16 vCPUs (Intel Xeon).", "Together these used 60 vCPU-minutes."]}}